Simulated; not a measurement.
{"formula": "WCoNiRu", "space_group": "Pmmm", "property": "orbital make-up of the electronic states", "method": {"name": "r²SCAN, with Löwdin's projections of the states", "program": "our DFT code", "known_error": "In our tests on 61 crystals, our DFT code and VASP agreed within 0.05 eV on a centre and 1 point on a share nine times in ten, but another choice of orbitals often changes a share by 10 to 60% of itself, and typically moves a centre by 0.1 eV, or by 0.3 for an early metal's d and 0.7 for a metal's p."}, "notes": ["Our DFT code projects the states on free atoms' orbitals, made orthogonal by Löwdin's method, and our own script averages over energy, so counts and shares are approximate.", "A shell's centre is the mean energy of the middle 80% of its filled states, over all its element's atoms, and its marks are the means around their 10% and 90% points. Its count includes its share of the bonds, so a formally empty shell has one too.", "Energies are from the Fermi level, and states are counted down to −12 eV, or −17 for W 5d. A shell may have gaps between its marks, so its centre is a mean and needn't be a level. Weight in a distant band can pull a mark far out, and the centre too.", "Densities of states are of both spins, and are converged to about 5%, except beside narrow peaks and in dips. Those at the Fermi level are averaged over about 0.1 eV, so beside a steep edge they take in its tail.", "The rest of the states lies in shells that aren't named, such as most elements' outer s, or in no orbital, as between the atoms. Most metals' empty p shells aren't projected on, so their neighbours' counts and shares take in part of that weight.", "These states are calculated without spin–orbit coupling, which would split W 5d.", "The remaining notes are on the crystal's structure and ground state.", "r²SCAN puts the magnetic metals Cr, Fe and Co too low in energy beside many of their compounds, so one that has been made can seem unstable, most of all where that element is among its competing phases.", "r²SCAN can give a metal moments that are too large, or that the real one lacks, and can choose the wrong order."], "values": {"filled_shells": {"W 5d": {"electrons_per_atom": 4.9, "centre_eV": -3.61, "lower_mark_eV": -5.8, "upper_mark_eV": -1.0}, "Co 3d": {"electrons_per_atom": 7.7, "centre_eV": -2.5, "lower_mark_eV": -4.7, "upper_mark_eV": -0.7}, "Ni 3d": {"electrons_per_atom": 8.8, "centre_eV": -2.35, "lower_mark_eV": -4.4, "upper_mark_eV": -1.0}, "Ru 4d": {"electrons_per_atom": 7.4, "centre_eV": -3.29, "lower_mark_eV": -5.6, "upper_mark_eV": -0.8}}, "states_at_the_fermi_level_per_eV_per_atom": 0.5, "mean_states_per_eV_per_atom_in_ranges_from_the_fermi_level": {"−1.5 to 0 eV": 1.13, "−0.3 to 0 eV": 0.61, "0 to 0.3 eV": 0.39, "0 to 1.5 eV": 0.87}, "shares_at_the_fermi_level_percent": {"Co 3d": 26, "W 5d": 23, "Ru 4d": 22, "Ni 3d": 20, "the rest": 9}, "states_at_the_fermi_level_per_eV_per_atom_of_its_element": {"W 5d": 0.45, "Co 3d": 0.52, "Ni 3d": 0.39, "Ru 4d": 0.44}}, "structure": {"cell": {"a": 3.649, "b": 3.682, "c": 3.733}, "sites": [["W", "1a", 0, 0, 0], ["Co", "1d", 0.5, 0, 0.5], ["Ni", "1g", 0, 0.5, 0.5], ["Ru", "1f", 0.5, 0.5, 0]], "relaxed_in": "r²SCAN", "starting_structure": "a calculated one from the Alexandria database"}, "ground_state": {"method": "r²SCAN", "program": "our DFT code", "energy_above_hull_meV_per_atom": 61, "magnetic_order": "antiferromagnetic"}, "notes_on_the_results": {"notes": ["Within 1.5 eV of the Fermi level the density of states, per eV and atom and averaged over about 0.1 eV, is highest (1.71) at −1.45 eV. Within 1.5 eV of the Fermi level it is lowest (0.36) at +0.20 eV."]}, "run_times": {"this_property": ["Our DFT code, r²SCAN single point with density of states (8 atoms, 500 k-points, 2,916-point k-mesh for the density of states, spin-polarised): 67 s on 16 vCPUs (Intel Xeon)."]}}